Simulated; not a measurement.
{"material": "amorphous Al₆₃Si₃₂B₅ oxynitride with 33% N", "nominal_atomic_percent": {"Al": 25.98, "B": 2.06, "N": 19.39, "O": 39.37, "Si": 13.2}, "how_its_cells_were_made": "The learned potential PET-MAD-S 1.6 cooled 6 melts of about 98 atoms (starting temperature 3900 to 4500 K) at 110 to 120 K/ps, with its pressure corrected to DFT's, to 45% of their starting temperature, and then to 300 K in a few ps. VASP, in r²SCAN+rVV10 without spin, then relaxed each glass's atoms and volume at 0 K. Springs kept the hot anions from pairing. So fast a quench leaves more disorder than a real glass has, and the composition may really crystallise or unmix.", "cells": 6, "density": {"method": "The volume that VASP's r²SCAN+rVV10 gave after the learned potential's quench.", "known_error": "It was 4% from the measured density (root mean square) in 45 oxide glasses and dense films.", "g_per_cm3": 2.97}, "thermal_conductivity": {"method": "Calculated by the harmonic theory of Allen and Feldman, in r²SCAN+rVV10 without spin, by our plane-wave PAW DFT code. That relaxed each cell's atoms again at its volume, to 0.003 eV/Å, and found its force constants by perturbation theory, at 500 eV and Γ. They were interpolated to 4×4×4 wavevectors, with the long-ranged forces of the Born charges. A mode's diffusivity sums its couplings to the others by the heat flux, and we gave that sum's delta function a Gaussian's standard deviation of 1.6 to 1.7 meV, which is four spacings of the lower half of the modes. The modes have Bose–Einstein statistics, and the structure is frozen at every temperature. Anharmonicity, the long free paths of sound waves, any electrons' heat and a film's interfaces are left out.", "known_error": "It usually reads low, and it failed its check on films. For about 55 bulk oxide glasses at room temperature, it gave a median 0.8 of the measured value, and 0.65 to 1.1 for eight in ten. About a quarter of those were measured as diffusivities, which we multiplied by our own heat capacities. For 19 oxide and nitride films the median was 0.8 too, but that range was 0.5 to 1.6, and it predicted the changes between one laboratory's films no better than assuming none. In–Zn and In–Ga–Zn oxides read 0.45 to 0.75, and no oxide of Hf or Zr could be checked. Other temperatures are nearly unchecked, and the cold values can be much lower still, as Si₃N₄'s was at 100 K.", "numerical_tests": "In tests on three to fourteen oxide cells each, other k-points, a higher cutoff or HSE06 moved the value at 300 K by under 2%. Twice the atoms moved Al₂O₃'s by 2%, and SiO₂'s by −1 ± 8%. VASP's force constants, with our own sum, agreed within 3% in two cells.", "cautions": ["Some of these results are doubtful; see the notes after them."], "at_300_k_w_per_m_k": 1.3, "its_standard_error_over_the_cells": 0.05, "by_cell_at_300_k_w_per_m_k": {"1": 1.28, "2": 1.48, "3": 1.19, "4": 1.33, "5": 1.33, "6": 1.17}, "thermal_diffusivity_at_300_k_mm2_per_s": 0.576, "by_temperature_w_per_m_k": {"100 K": 0.509, "150 K": 0.798, "200 K": 1.02, "250 K": 1.18, "300 K": 1.3, "400 K": 1.45, "500 K": 1.55, "600 K": 1.6}, "notes_on_the_results": {"cautions": ["In cells 2, 3, 4 and 5, halving or doubling the Gaussian changes the value at 100 K by 11 to 12%."]}}, "minimum_thermal_conductivity": {"method": "Cahill and Pohl's formula, for comparison, with the speeds of sound from Voigt's averages of VASP's r²SCAN+rVV10 elastic constants. For those a learned potential proposed how the ions follow a strain.", "known_error": "For about 75 oxides and nitrides, the value at 300 K was a median 1.0 times the measured one, and 0.7 to 1.6 for eight in ten. Such cells' Young's moduli average about a fifth under the measured ones, so the speeds are probably a tenth low.", "longitudinal_and_transverse_speeds_km_per_s": [8.08, 4.57], "at_300_k_w_per_m_k": 1.4, "at_high_temperature_w_per_m_k": 1.9}, "thermodynamics": {"method": "Our harmonic sums over the same r²SCAN+rVV10 modes of our DFT code, at constant volume.", "known_error": "They weren't checked against measurements. They leave out anharmonicity, expansion, the glass transition and the configurational entropy.", "heat_capacity_j_per_g_k": {"100 K": 0.215, "150 K": 0.381, "200 K": 0.53, "250 K": 0.656, "300 K": 0.759, "400 K": 0.908, "500 K": 1.0, "600 K": 1.07}, "vibrational_entropy_at_300_k_j_per_k_and_mole_of_atoms": 12.4, "zero_point_energy_mev_per_atom": 99.5}, "vibrations": {"method": "Our sums over the same harmonic r²SCAN+rVV10 modes and Allen–Feldman diffusivities of our DFT code, with the cells pooled. A participation ratio is 1 where all atoms share a mode's energy equally.", "known_error": "They weren't checked against measurements. In four cells of various glasses, VASP's wavenumbers agreed within about 5 cm⁻¹ (root mean square). So small a cell describes the lowest band poorly, and overstates a localised mode's participation ratio.", "columns": ["per cent of the modes", "their mean diffusivity in mm²/s", "per cent of the conductivity at 300 K", "their mean participation ratio at Γ", "per cent of the infrared intensity at Γ, by the Born charges of every cell"], "by_wavenumber_per_cm": {"0 to 100": [2.1, 1.49, 8.7, 0.32, 0.3], "100 to 200": [9.9, 0.808, 21.8, 0.46, 1.4], "200 to 300": [13.9, 0.678, 23.9, 0.46, 3.4], "300 to 400": [13.6, 0.593, 18.4, 0.47, 5.8], "400 to 500": [11.3, 0.488, 11.0, 0.46, 8.6], "500 to 600": [10.2, 0.416, 7.1, 0.42, 9.8], "600 to 700": [10.0, 0.32, 4.4, 0.36, 14.2], "700 to 800": [8.7, 0.252, 2.4, 0.28, 16.6], "800 to 900": [6.9, 0.205, 1.2, 0.17, 11.6], "900 to 1000": [5.1, 0.183, 0.6, 0.13, 10.0], "1000 to 1100": [4.8, 0.191, 0.4, 0.11, 9.7], "1100 to 1200": [2.4, 0.161, 0.1, 0.06, 4.4], "1200 to 1300": [0.6, 0.086, 0.0, 0.03, 1.8], "1300 to 1400": [0.5, 0.041, 0.0, 0.02, 2.0], "1400 to 1500": [0.1, 0.067, 0.0, 0.02, 0.5]}}, "dielectric_response": {"method": "Perturbation theory in r²SCAN+rVV10 by our DFT code, on a shifted 2×2×2 mesh, with the ions' part from the harmonic modes at Γ. One soft mode can dominate that part in a cell, so these are medians over every cell.", "known_error": "These weren't themselves checked against measurements. In 356 oxide cells both constants were a median 2% above those of a method in VASP, whose static constant erred by about 25% against measured oxides. That one was 1.6 to 1.8 times too high for five of nine films with much La or Zr, and only 0.4 to 0.6 of the four highest measured constants, those of Nb₂O₅, SrTa₂O₆, LaLuO₃ and a bismuth borate.", "electronic_dielectric_constant": 3.14, "static_dielectric_constant": 8.34, "mean_born_charges_e": {"Al": 2.76, "B": 2.12, "N": -2.2, "O": -1.9, "Si": 3.13}}, "run_times": ["r²SCAN+rVV10 relaxation, perturbation theory with a field and Allen–Feldman sums in our DFT code, 6 runs (97 to 102 atoms): 301 to 379 s each on 16 vCPUs (AMD EPYC)."]}